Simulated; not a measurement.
{"formula": "CaLaRh2", "space_group": "Fm-3m", "property": "Bader charges", "method": {"name": "r²SCAN, with Bader's analysis of the density", "program": "our DFT code", "known_error": "In our tests on over 100 crystals, our DFT code's and VASP's mean charges of an element differed by 0.01 e in the median, and by about 0.3 e at most, in perchlorates, where our DFT code's match a calculation with all the electrons."}, "notes": ["A Bader charge is not an oxidation state: in a salt it's usually smaller, and in an alloy it also counts how the atoms share the space.", "Our own script averages the atoms' charges, and gives any maximum of the density on a bond between two like atoms of a non-metal or metalloid to those atoms.", "Electrons between the atoms, as in an electride, count as an atom's unless the density has a maximum there."], "values": {"mean_charges_e": {"Ca": 1.28, "La": 1.31, "Rh": -1.29}, "mean_basin_volumes_Å3": {"Ca": 12.7, "La": 20.6, "Rh": 25.7}}, "structure": {"cell": {"a": 6.974}, "sites": [["Ca", "4a", 0, 0, 0], ["La", "4b", 0.5, 0.5, 0.5], ["Rh", "8c", 0.25, 0.25, 0.25]], "relaxed_in": "r²SCAN", "starting_structure": "a calculated one from the Alexandria database"}, "ground_state": {"method": "r²SCAN", "program": "our DFT code", "energy_above_hull_meV_per_atom": 87, "magnetic_order": "none"}, "run_times": {"this_property": ["Our DFT code, r²SCAN single point with Bader charges (4 atoms, 14×14×14 k-mesh): 16 s on 4 vCPUs (Intel Xeon)."]}}